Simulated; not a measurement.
{"formula": "Rb2Mg5As4", "space_group": "Cmcm", "property": "point defect", "of": {"defect": "Yb on Mg's site", "site": ["Mg", "4c", 0, 0.0061, 0.25]}, "method": {"name": "r²SCAN+rVV10 supercell at one k-point, searched from several starting structures in PBEsol, corrected for its size, and set against HSE06's band edges", "program": "VASP 6.6.1, with our DFT code for the band edges and the permittivity, and pydefect 0.10.1 for the correction", "known_error": "Levels of a 4f shell weren't checked against measurement, but in r²SCAN Eu's lay 1.1 and 2.9 eV nearer the valence band, in two crystals, than an empirical model of spectra puts them; formation energies were 0.5 eV off for Schottky and Frenkel pairs, nearly all in halides, and a like calculation of neutral oxygen vacancies was 0.8 eV off."}, "notes": ["Charges from +2 to −2 were calculated, in a supercell of 66 atoms whose images lie 12.2 Å apart. There, at one mean-value k-point, away from Γ, VASP relaxed 17 defect structures with PBEsol, and then, with r²SCAN+rVV10, the best at each charge that the defect held. A relaxation stops, often at its first step in the second functional, once it is predicted to gain under 4 meV more in the first or 8 meV in the second, and that gain is counted. One that runs out of steps may have up to 50 meV left. The size correction (after Kumagai and Oba) uses a static permittivity of 11.1 to 12.8 by axis. Of three sites it is on the one that is lowest at a charge of 0, by 0.05 and 0.15 eV in PBEsol. Its other charges were started only there, and on another site its levels may differ.", "An electron that might trap itself beside it wasn't sought. Only the nearest neighbours are listed, so longer bonds may be left out.", "The remaining notes are on the crystal's structure and ground state.", "The gap in r²SCAN+rVV10 is typically 20 to 30% too narrow, by our tests."], "caution": "Some of these results are doubtful; see the notes after them.", "structure": {"cell": {"a": 12.218, "b": 7.332, "c": 12.309}, "sites": [["Rb", "8e", 0.2123, 0, 0], ["Mg", "4c", 0, 0.0061, 0.25], ["Mg", "8f", 0, 0.3588, 0.6093], ["Mg", "8g", 0.1441, 0.3741, 0.25], ["As", "8f", 0, 0.2726, 0.0964], ["As", "8g", 0.1567, 0.7452, 0.25]], "relaxed_in": "r²SCAN+rVV10", "starting_structure": "a guess, made by putting other elements into another crystal's structure, and relaxing or resizing it with learned potentials"}, "values": {"stable_charges": null, "transition_levels": null, "formation_energy_with_fermi_level_at_valence_band_top_eV": null, "formation_energy_with_fermi_level_in_mid_gap_eV": null}, "ground_state": {"method": "r²SCAN+rVV10", "program": "our DFT code", "energy_above_hull_meV_per_atom": 0, "magnetic_order": "none"}, "notes_on_the_results": {"notes": ["The band edges are HSE06's, by our DFT code, 2.1 eV apart. Aligned by the mean electrostatic potential, HSE06's valence-band top lies 0.23 eV below r²SCAN+rVV10's, and its conduction-band bottom 0.08 eV below r²SCAN+rVV10's, whose gap is 1.95 eV with the supercell's settings. Unless it is said below, a deep level stays put while those edges move, so its depth changes by that edge's shift.", "The defect's levels aren't settled, since at a charge of +2 and −2 a run didn't finish or didn't settle.", "The study goes on without counting those runs of the defect, so none of the numbers below is settled. That leaves no calculated state at a charge of +2 and −2, though one there may be stable. It may lie far lower, so any formation energy below may be far too high, and any charge beyond those that were calculated is a guess. As the Fermi level rises through the gap, the defect's charge goes from +1 to 0. (+1/0) lies 0.64 eV above the valence-band top and 1.47 eV below the conduction-band bottom.", "At a charge of 0, it has 4 As at 2.84 Å and 4 Mg at 3.25 to 3.28 Å, where Mg had 4 As at 2.71 Å and 4 Mg at 3.19 to 3.22 Å. At a charge of +1, with one unpaired electron and 72% of the atoms' spin on one Yb, it has 4 As at 2.77 to 2.81 Å and 4 Mg at 3.28 to 3.31 Å, where Mg had 4 As at 2.71 Å and 4 Mg at 3.19 to 3.22 Å.", "Formation energy, not settled: 0.94 eV with the Fermi level in mid-gap (0.31 eV at the valence-band top and 0.94 eV at the conduction-band bottom), under the conditions of growth that favour the defect most, with chemical potentials, counted from the elements at 0 K, of −1.50 eV for Yb and 0.00 eV for Mg, in equilibrium with solid RbMgAs (structure by analogy) and solid YbMg₂As₂ (structure by analogy).", "At a charge of +1 the defect can capture an electron from the conduction-band bottom, which frees 1.47 eV. Its luminescence isn't settled, since its levels aren't, so these numbers are only for information. The atoms then move, by 1.2 amu^½ Å in mass-weighted distance, and give 0.14 eV to phonons, so the emission peaks at 1.33 eV. Of that relaxation, 0.08 eV is the correction for the cell's size, mostly for the ions' polarisation beyond it. The motion and its forces are only those within the cell. They relax too little within the cell for the phonons' energy to be told from noise, but by a classical estimate the band is 0.20 eV wide at half its height at 300 K. As it came, that energy is 29 meV, for a Huang–Rhys factor of 4.9, which is only for information. The two states' parabolas cross 3.1 eV up, which is the classical barrier to capture without light. Any error in HSE06's gap passes into these energies.", "At a charge of +2, 0 and −2 at least one starting structure didn't settle, or rearranged the whole cell, and is left out. Where Yb has a partly filled d or f shell, its levels are less sure, since r²SCAN misplaces such a shell. Spin–orbit coupling is left out, though it is strong in the f shell of Yb. Not every starting structure settled in the search for a distortion that traps a hole at a charge of 0, so a lower state at a charge of +1 may have been missed."]}, "run_times": {"this_property": ["Our DFT code, r²SCAN single point (22 atoms, 16 k-points): 16 s on 4 vCPUs (Intel Xeon).", "Our DFT code, r²SCAN single point (22 atoms, 81 k-points): 9 s on 16 vCPUs (AMD EPYC).", "Our DFT code, r²SCAN single point with band energies, 2 runs (22 atoms, 16 k-points): 6 s (bands at 17 k-points) and 18 s (bands at 43 k-points) on 16 vCPUs.", "Our DFT code, r²SCAN single point with band energies, 2 runs (22 atoms): 28 s (16 k-points, bands at 8 k-points) and 37 s (32 k-points, bands at 4 k-points) on 4 vCPUs (Intel Xeon).", "Our DFT code, HSE06 single point with band energies (22 atoms, 24 k-points, bands at 1 k-point): 1.9 min on 32 vCPUs (Intel Xeon).", "Our DFT code, r²SCAN DFPT Γ-point phonons, permittivity and Born charges with their ground state (22 atoms, 32 k-points, further k-points of its own for the field's response): 2.5 min on 16 vCPUs (AMD EPYC).", "pydefect, finite-size charge corrections, 16 runs: 1 to 3 s each on 4 vCPUs, summing to 32 s.", "Its runs, timed or not, include those on the perfect crystal, and any on an element, but not those behind its hull of competing phases."]}}